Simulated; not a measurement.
{"formula": "LaCeH2Br4", "space_group": "P-6m2", "property": "refractive index and optical absorption", "method": {"name": "r²SCAN+rVV10 by independent particles, moved to HSE06's gap, without excitons, local fields, phonons or spin–orbit coupling", "program": "dft", "known_error": "We have no test on magnets, and in our tests on 54 other crystals with direct gaps over 1.2 eV, it missed the refractive index measured below the gap by 3% on average."}, "notes": ["Spin–orbit coupling, which is left out, splits a partly filled f shell, and may change the gap and this spectrum markedly.", "The onsets share the error of HSE06's gap. We have no test on such magnets, and in our tests on 44 magnetic insulators of 3d metals HSE06 missed the measured gap by 0.7 eV on average.", "The remaining notes are on the crystal's structure and ground state.", "r²SCAN leaves the 4f electron of trivalent Ce at the Fermi level, which can make an insulator a metal. A partly filled 4f shell has several states in r²SCAN, and a calculation can end in one that is up to 0.1 eV per atom above the lowest.", "r²SCAN+rVV10 can choose the wrong magnetic order, or give one to a crystal that really has none."], "caution": "Some of these results are doubtful; see the notes after them.", "values": {"refractive_index_at_long_wavelengths": 1.87, "electronic_permittivity": 3.48, "refractive_index_at_589_nm": 1.89, "refractive_index_at_589_nm_by_polarisation": {"across c": 1.92, "along c": 1.85}, "birefringence_at_long_wavelengths": 0.066, "birefringence_at_589_nm": 0.072, "abbe_number": 46, "onset_of_direct_absorption_at_1_per_μm_eV": 4.2, "onset_above_band_gap_eV": 0.03, "onset_of_direct_absorption_at_10_per_μm_eV": 6.73, "direct_absorption_at_589_nm_per_μm": 0, "efficiency_of_an_ideal_solar_cell_0.5_μm_thick_by_direct_absorption_percent": 0.0}, "structure": {"cell": {"a": 4.065, "c": 13.958}, "sites": [["La", "1a", 0, 0, 0], ["Ce", "1b", 0, 0, 0.5], ["H", "1c", "1/3", "2/3", 0], ["H", "1f", "2/3", "1/3", 0.5], ["Br", "2h", "1/3", "2/3", 0.3618], ["Br", "2i", "2/3", "1/3", 0.1406]], "relaxed_in": "r²SCAN+rVV10", "starting_structure": "a calculated one from the Open Quantum Materials Database"}, "ground_state": {"method": "r²SCAN+rVV10", "program": "dft", "energy_above_hull_meV_per_atom": 1, "magnetic_order": "antiferromagnetic", "kind_of_order_is_decided_in_this_method": false}, "notes_on_the_results": {"notes": ["Every transition is moved up by 3.24 eV, which makes the least direct gap 4.20 eV, as in HSE06. The band gap in HSE06 is 4.17 eV, and without phonons nothing is absorbed between the two.", "The transition across r²SCAN+rVV10's least direct gap is forbidden or nearly so: its Kane energy 2|p|²/m is under 0.01 eV. No transition at that point up to 3.0 eV higher has a mean Kane energy of 1 eV.", "Some polarisation reaches 1 per μm at 4.20 eV, but from 4.38 to 4.94 eV none does, and only at 5.00 eV do they all. By axis, it is first reached at 4.20 eV across c and 4.95 eV along c. In between, the strongest absorption falls back to 0.00 per μm, at 4.52 eV.", "Up to 11 eV, the mean ε₂, smoothed by 0.1 eV, has peaks of 0.23 at 5.1 eV, 0.58 at 6.8 eV, 4.7 at 8.1 eV and 9.5 at 10.8 eV.", "The shift exceeds the gap that it corrects, so the strength of the absorption near the edge is uncertain. Where that absorption is strong, the index is uncertain too, even at long wavelengths. In a magnet one shift for all transitions is crude, and those within an ion's own shell, which colour many such crystals, are missing. Its magnetic order, with its orbitals, has less symmetry than the given structure, and so adds to any difference between polarisations. Domains, or warmth, would average that part out. Local fields would lower the index and the absorption most for light polarised perpendicular to its layers. In our tests on four layered semiconductors, that index less the one within the layers was 0.2 to 0.6 too high, so a large birefringence may be half the real one, and a small one many times too small or of the wrong sign. r²SCAN+rVV10 misplaces the f levels of La and Ce, so the transitions from or to them are unreliable.", "The order of its spins splits polarisations that the given structure makes alike, so the spread of the onsets is unsure, and the birefringence may owe something to that order.", "A weaker band lies below the main absorption, and the onset at 1 per μm may be either's.", "The remaining notes are on the crystal's structure and ground state.", "The magnetic order is undecided, since the states that were compared may fill their orbitals differently.", "Beside the open 4f shell of trivalent Ce, the gap in r²SCAN+rVV10 usually opens at the 4f levels, and one of this size was typically a third of HSE06's in our tests."]}, "run_times": {"this_property": ["HSE06 single point with band energies (32 atoms, 15 k-points, bands at 7 k-points, spin-polarised): 14 min on 32 vCPUs (AMD EPYC).", "r²SCAN+rVV10 single point with independent-particle optics, 2 runs (32 atoms, 48 k-points, spin-polarised): 3.2 min (1 k-point for the optics, 144 empty bands) and 87 min (241 empty bands, k·p interpolation between the k-points) on 16 vCPUs (Intel Xeon).", "Together these used 32 vCPU-hours."]}}